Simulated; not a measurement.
{"what": "Modifying a surface, as before an etch: added O, on bare Rh(111)", "coverage": "1 O atom in the cell, which is 1.3 per nm², or 1/12 for each (1×1) cell of the unreconstructed face", "series": "The coverage changes, through 1, 3, 4, 6, 9, 12 and 18 in the cell.", "method": "Plane-wave PAW DFT in our DFT code, with a smooth cutoff centred on 570 eV, a shifted 4×4 mesh, a dipole correction, and Gaussian smearing of 0.2 eV, extrapolated to zero. Slabs and gases were relaxed in r²SCAN+rVV10. RPBE and rev-vdW-DF2 are single points on the r²SCAN+rVV10 structures and lattice, and of those only rev-vdW-DF2 has dispersion. The cell keeps the untreated lattice, so a modified layer can be strained. Energies have no zero-point, thermal or spin–orbit terms, and none is a barrier. Each slab's energy had a search for lower electronic states, spin-polarised ones included. Each gas is the lowest of a few shapes, in each functional's own lowest spin, which needn't be the measured ground state.", "starting_surface": "Rh₆₀, over 74.6 Å². The slab was cut from the bulk crystal, with 5 atomic layers. The lowest 2 are held at the bulk's places.", "search": "Basin hopping with short anneals, on the learned potentials PET-MAD-XS and PET-MAD-S (1.6), which have no spin, tried 6,632 structures, with the added atoms on the surface, in its bonds and beneath it. The lowest structures with other added elements were also tried here, first on a learned potential. The surface's own atoms could move, but none was added or lost. A structure didn't count if a molecule had come off, if two like added atoms had bonded, if one lay among the held atoms, or if it stood over 6 Å above the starting top. DFT calculated 4 of them and relaxed 3, with PET-MAD-S choosing the optimiser's steps. The lowest in this cell needn't be the real surface's form, nor one that it can reach.", "known_errors": "This kind's check against measurements passed for structures, and missed for energies and levels. In r²SCAN+rVV10, 25 bond lengths of adatoms on metals, Si and Ge were off by a mean 1.3% (0.03 Å), and the commonest site was right in all 30 layers, though for I on Ni(100) the lowest structure was a rebuilt one, and not the measured overlayer. It overbound H, O, Cl and I on metals by a mean 12% of the bond to the free atom (0.41 eV in 14 cases, against a mark of 8%), and by 28% in the four with a halogen. On those 14, rev-vdW-DF2 erred by 12% and RPBE by 5%. They take the lowest calculated coverage, which can be below the measured one. In r²SCAN+rVV10, eight changes of a work function, ionisation energy or electron affinity were off by a mean 38% (0.51 eV, against a mark of 25%), and 11 of 12 measured signs were right. The largest error was 87% (2.6 eV), for O on diamond, where the search found a rebuilt layer that the real surface needn't have. Against nine measured enthalpies of reactions among main-group gases, the bare electronic energies were off by a mean 2% (0.16 eV) in r²SCAN+rVV10, 8% in RPBE, 5% in rev-vdW-DF2 and 2% in HSE06. Against four of tungsten's fluorides, which also lack spin–orbit coupling, r²SCAN+rVV10 overbound by a mean 7% (0.9 eV). Removal energies haven't been checked against measurements, and aren't etch rates. They can jump by several eV between coverages, with how well the hole heals. Of about 1,600 whose remaining atoms another calculation also reached, a fifth were over 10% lower with the rest in its lowest known form. RPBE's removal energies can be far below the others'. In one test each on Si, TiN and HfO₂, relaxing the slabs in RPBE at its own volume raised them by 1, 5 and 19% (up to 0.65 eV), which closed under a fifth of that difference. A second search, twice as hard and from another seed, ended over 0.05 eV a cell above or below the first in 3 of 78 plain overlayers, and in 33 of 76 rebuilt layers. Those 33 differed by a median 3% of the mean reaction energy (0.04 eV), and four by over 10%. On the same structures and one k-point, VASP differed from our DFT code by a mean 0.7% in both 173 reaction energies (0.01 eV) and 100 removal energies (0.03 eV).", "doubts": ["Some of these results are doubtful; see the notes after them."], "lowest_structure_in_r²SCAN+rVV10": "The added atoms lie on the surface, and break none of its back bonds.", "reaction_energies_eV (negative is downhill)": [{"reaction": "1/2 O₂(g) → O(surface)", "mean_from_the_starting_surface": {"r²SCAN+rVV10": -2.27, "RPBE": -1.74, "rev-vdW-DF2": -2.21}, "methods_on_its_sign": "they agree"}, {"reaction": "O(g) → O(surface)", "mean_from_the_starting_surface": {"r²SCAN+rVV10": -5.11, "RPBE": -4.63, "rev-vdW-DF2": -5.29}, "methods_on_its_sign": "they agree"}, {"reaction": "H₂O(g) → O(surface) + H₂(g)", "mean_from_the_starting_surface": {"r²SCAN+rVV10": 0.21, "RPBE": 0.62, "rev-vdW-DF2": 0.21}, "methods_on_its_sign": "they agree"}], "taking_off_an_atom": {"about": "The energy to take one atom of the surface into the gas, alone or with ligands from within 5 Å. PET-MAD-S ranked up to 12 unlike atoms that have enough within that reach, mostly with only their own and the nearest others, and DFT relaxed what the easiest of those left behind. That had no further search, so each value is an upper bound on its reaction's energy in this cell. A lone atom was taken from a modified site. Bonds and moves are net changes, since a like atom can drop into the hole. Only these products were tried.", "from_this_surface": [{"leaves_as": "Rh(g)", "its_unpaired_electrons_in_r²SCAN+rVV10": 3, "energy_eV": {"r²SCAN+rVV10": 7.33, "RPBE": 6.17, "rev-vdW-DF2": 7.53}, "methods_on_the_sign": "they agree", "bonds_cut": {"Rh–Rh": 9, "Rh–O": 1}, "atoms_tried": 1, "largest_move_of_the_rest_Å": 0.22, "doubts": ["Some of these results are doubtful; see the notes after them."], "with_the_rest_in_its_lowest_known_form": {"about": "Another calculation reached a lower structure of the remaining atoms, by taking RhO₂ off the surface with added O (3 in the cell). Getting there from this one may take several hops, which weren't calculated, or only another order of the spins.", "energy_eV": {"r²SCAN+rVV10": 7.0, "RPBE": 5.91, "rev-vdW-DF2": 7.24}, "doubts": ["Some of these results are doubtful; see the notes after them."], "notes_on_the_results": {"doubts": ["It's magnetic in r²SCAN+rVV10 (11.2 μB over all atoms) but hardly or not at all in RPBE, so that may be r²SCAN's known excess of magnetism.", "In r²SCAN+rVV10 the program warned of: unconfirmed state.", "In RPBE the program warned of: unconfirmed state.", "In rev-vdW-DF2 the program warned of: unconfirmed state."]}}, "notes_on_the_results": {"doubts": ["It's magnetic in r²SCAN+rVV10 (8.2 μB over all atoms) but hardly or not at all in RPBE, so that may be r²SCAN's known excess of magnetism.", "In r²SCAN+rVV10 the program warned of: unconfirmed state.", "In RPBE the program warned of: unconfirmed state.", "In rev-vdW-DF2 the program warned of: unconfirmed state."]}}], "from_the_starting_surface": [{"leaves_as": "Rh(g)", "its_unpaired_electrons_in_r²SCAN+rVV10": 3, "energy_eV": {"r²SCAN+rVV10": 7.18, "RPBE": 6.11, "rev-vdW-DF2": 7.41}, "methods_on_the_sign": "they agree", "bonds_cut": {"Rh–Rh": 9}, "atoms_tried": 1, "largest_move_of_the_rest_Å": 0.04, "doubts": ["Some of these results are doubtful; see the notes after them."], "notes_on_the_results": {"doubts": ["It's magnetic in r²SCAN+rVV10 (10.7 μB over all atoms) but hardly or not at all in RPBE, so that may be r²SCAN's known excess of magnetism.", "In r²SCAN+rVV10 the program warned of: unconfirmed state.", "In RPBE the program warned of: unconfirmed state.", "In rev-vdW-DF2 the program warned of: unconfirmed state."]}}]}, "the_modified_layer": {"about": "All in r²SCAN+rVV10, as means over each group. For the surface's own atoms, two numbers are the values before and after the modification. Bonds are judged by distance. A back bond joins two of the starting surface's atoms, other than H and terminal groups, and counts as broken once it's 25% longer or another atom has gone into it. ICOHP (more negative for a stronger covalent bond, and not a bond energy) and the bond order ICOBI come from our DFT code's own, still provisional projection, and compare only between bonds of the same elements. Bader's charges are left out where their basins are in doubt. Löwdin's depend on the projection, and show only trends.", "added_atoms": [{"atoms": "1 O, bonded to 3 Rh, in an fcc hollow", "height_over_those_Å": 1.19, "Bader_charge_e": -0.79, "Löwdin_charge_e": -0.61, "O–Rh": {"length_Å": 1.978, "ICOHP_eV": -3.36, "ICOBI": 0.47}}], "lowest_and_highest_added_atom_over_the_starting_top_Å": [1.28, 1.28], "mean_distance_to_the_nearest_like_added_atom_Å": {"O": 9.28}, "the_surface's_atoms": [{"atoms": "3 Rh, bonded to 1 O of the added atoms", "rise_Å": 0.09, "Bader_charge_e": [-0.05, 0.21], "change_of_Löwdin_charge_e": 0.21, "size_of_the_Hirshfeld_moment_μB": [0.26, 0.04], "back_bonds_an_atom": {"before": 9.0, "kept": 9.0}, "kept_back_bonds": {"to": "Rh", "length_Å": [2.668, 2.707], "ICOHP_eV": [-1.27, -1.09], "ICOBI": [0.255, 0.225]}}], "broken_back_bonds_in_the_cell": 0, "the_cell's_net_and_summed_absolute_moments_μB": {"before": [8.81, 10.3], "after": [4.3, 8.3], "note": "6.2 of that last sum lies on the held atoms at the slab's back, and not in the modified layer."}}, "levels_eV": {"work_function_before_and_after": {"r²SCAN+rVV10": [5.24, 5.42], "RPBE": [4.99, 5.14], "rev-vdW-DF2": [5.44, 5.59]}, "its_change": {"r²SCAN+rVV10": 0.18, "RPBE": 0.15, "rev-vdW-DF2": 0.15}}, "other_structures": {"others_that_r²SCAN+rVV10_relaxed_to_within_0.01_to_0.2_eV_a_cell": 1, "some_with_other_sites_or_bonds (which needn't be the next lowest)": [{"r²SCAN+rVV10_energy_above_this_one_eV_a_cell": 0.09, "added_atoms": "1 O bonded to 3 Rh, in an hcp hollow. Broken bonds of the surface's own: 0."}, {"r²SCAN+rVV10_energy_above_this_one_eV_a_cell": 0.58, "added_atoms": "1 O bonded to 3 Rh. Broken bonds of the surface's own: 42. New ones: 42."}]}, "structure": {"about": "Relaxed in r²SCAN+rVV10, in Cartesian Å, and without its 36 deepest atoms.", "cell": [[9.279, 0.0, 0.0], [-4.639, 8.036, 0.0], [0.0, 0.0, 28.0]], "added": ["O 2.32 6.70 11.98"], "others": ["Rh 1.53 5.33 10.78", "Rh 6.17 0.03 10.78", "Rh 3.90 6.70 10.78", "Rh -0.77 4.03 10.70", "Rh 1.56 2.69 10.70", "Rh 1.53 0.01 10.70", "Rh 6.20 2.67 10.70", "Rh 3.87 1.33 10.70", "Rh 6.17 5.35 10.69", "Rh -0.74 1.39 10.69", "Rh 3.90 3.97 10.69", "Rh -0.83 6.70 10.69", "Rh 5.40 6.70 8.56", "Rh 5.42 1.33 8.56", "Rh 0.78 4.03 8.56", "Rh -1.55 5.36 8.54", "Rh 3.10 2.68 8.54", "Rh -1.55 8.03 8.54", "Rh 5.41 4.01 8.54", "Rh -1.54 2.68 8.54", "Rh 0.77 1.34 8.54", "Rh 0.77 6.70 8.54", "Rh 3.09 5.36 8.54", "Rh 3.09 8.03 8.54"]}, "notes_on_the_results": {"doubts": ["It's magnetic in r²SCAN+rVV10 (8.3 μB over all atoms) but hardly or not at all in RPBE, so that may be r²SCAN's known excess of magnetism.", "In r²SCAN+rVV10 the program warned of: unconfirmed state.", "In RPBE the program warned of: unconfirmed state.", "In rev-vdW-DF2 the program warned of: unconfirmed state.", "Of the starting surface: It's magnetic in r²SCAN+rVV10 (10.3 μB over all atoms) but hardly or not at all in RPBE, so that may be r²SCAN's known excess of magnetism."]}, "run_times": ["r²SCAN+rVV10 relaxation of the starting surface in our DFT code, with other functionals' single points (60 atoms): 2,460 s on 16 vCPUs (AMD EPYC).", "r²SCAN+rVV10 relaxations of a gas in our DFT code, with other functionals' single points, 5 runs (1 to 3 atoms): 29 to 800 s each on 8 vCPUs (AMD EPYC).", "relaxations with the treatment undone, on the learned potential PET-MAD-S (1.6): 14 s on 32 vCPUs (AMD EPYC).", "r²SCAN+rVV10 relaxations of the surfaces that products leave behind, in our DFT code, with other functionals' single points, 2 runs (59 to 60 atoms): 1,596 to 4,790 s each on 32 vCPUs (AMD EPYC, Intel Xeon).", "basin hopping on the learned potentials PET-MAD-XS and PET-MAD-S (1.6), 2 runs (61 atoms): 484 to 670 s each on 16 vCPUs (AMD EPYC, Intel Xeon).", "r²SCAN+rVV10 relaxations of a coverage's candidates in our DFT code, with other functionals' single points (61 atoms): 17,420 s on 32 vCPUs (Intel Xeon).", "relaxations with a learned potential, and not DFT (61 atoms): 1 s on one shared H100."]}